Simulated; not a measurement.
{"formula": "Mg3CdTe4", "space_group": "P-43m", "property": "a dopant's or impurity's charge states, levels and formation energy", "of": {"defect": "Sb on Mg's site"}, "series": ["Guests on Mg's site in Mg3CdTe4 (P-43m)", "Sb on Mg's site in different crystals"], "results": {"r²SCAN+rVV10": {"method": {"name": "r²SCAN+rVV10 supercell at one k-point, searched from several starting structures in PBEsol, corrected for its size, and set against HSE06's band edges, with the energies of the states that are stable or nearly so from a larger supercell of 96 atoms", "program": "VASP 6.6.1 for the supercells and the alignment of the band edges, and our DFT code for the host's permittivities, gap in HSE06 and competing phases, with our own scripts for the search, the relaxations and the size correction", "known_error": "As it's run here, against 16 measured levels of s and p elements on a site (12 in Si or Ge), this method was 0.09 eV off on average, or 7% of the gap (34% at worst), where guessing mid-gap is 31% off. That passed our mark. It gave no value for 2 more. The tests of the method as it's run here weren't blind: the calculation, and our rules for which values count, were refined after results on those cases had been seen, though nothing was fitted to them. Formation energies were checked only for 8 interstitial 3d metals in Si, and were 0.43 eV (16%) from measured ones on average, and mostly too low.", "formation_energies": "They are VASP's, all shifted by under 0.01 eV, which is our DFT code's difference from it on single points at a charge of +1, each with its own elements. That is because VASP's PAW files here are lighter."}, "values": {"host_band_gap_in_HSE06_eV": 2.75, "stable_charges": [2, 1, 0, -1], "transition_levels": [{"charges": "+2/+1", "above_valence_band_eV": 0.29, "below_conduction_band_eV": 2.47}, {"charges": "+1/0", "above_valence_band_eV": 1.72, "below_conduction_band_eV": 1.03}, {"charges": "0/-1", "above_valence_band_eV": 2.28, "below_conduction_band_eV": 0.48}], "formation_energy_with_fermi_level_at_valence_band_top_eV": {"+3": -0.02, "+2": -0.32, "+1": -0.04, "0": 1.69, "-1": 3.97, "-2": 6.86, "-3": 9.95}, "formation_energy_with_fermi_level_in_mid_gap_eV": 1.34, "growth_for_these_energies": {"favours_the_defect": "most", "chemical_potentials_from_elements_at_0_K_eV": {"Sb": 0.0, "Mg": -1.83}, "in_equilibrium_with": ["elemental Sb", "solid Sb₂Te₃ from the Materials Project", "solid MgTe from the Materials Project"]}, "unpaired_electrons": {"+2": 1, "+1": 0, "0": 1, "-1": 0}, "capture_of_a_carrier": {"charge_before": 0, "captures": "hole", "zero_phonon_line_eV": 1.72, "relaxation_energy_eV": 0.79, "mean_phonon_energy_meV": 11, "huang_rhys_factor": 72.0, "classical_barrier_to_nonradiative_capture_eV": 0.27, "emission_peak_if_radiative_eV": 0.93, "emission_width_at_300_K_eV": 0.48}}, "bader_charges": {"method": "Bader's partition of r²SCAN+rVV10's density in our DFT code, on VASP's structures and spins, in units of e. They are usually much smaller than formal charges.", "by_the_cell's_charge": {"+2": {"guest": 0.65, "atom_that_it_replaces": 1.6, "nearest_neighbours": [{"element": "Te", "count": 4, "mean_charge": -0.83, "in_the_perfect_crystal": -1.36}]}, "+1": {"guest": 0.68, "atom_that_it_replaces": 1.6, "nearest_neighbours": [{"element": "Te", "count": 4, "mean_charge": -0.98, "in_the_perfect_crystal": -1.36}]}, "0": {"guest": 0.43, "atom_that_it_replaces": 1.6, "nearest_neighbours": [{"element": "Te", "count": 4, "mean_charge": -1.07, "in_the_perfect_crystal": -1.36}]}, "−1": {"guest": -0.03, "atom_that_it_replaces": 1.6, "nearest_neighbours": [{"element": "Mg", "count": 1, "mean_charge": 1.6, "in_the_perfect_crystal": 1.6}, {"element": "Te", "count": 3, "mean_charge": -1.09, "in_the_perfect_crystal": -1.36}]}}}, "second_code": {"method": "Our DFT code repeated the stable states in r²SCAN+rVV10 as single points on VASP's structures and spins, with its own PAW files and its own energies of the elements. It then searched each for a lower electronic state, with the spin free and the atoms held. The structures, the band edges, any change in a larger supercell and any hydrogen-like estimate are taken from the first calculation, so those aren't checked.", "levels_above_valence_band": {"(+2/+1)": {"VASP_eV": 0.29, "dft_eV": 0.3, "difference_as_percent_of_the_gap": 0.4}, "(+1/0)": {"VASP_eV": 1.72, "dft_eV": 1.73, "difference_as_percent_of_the_gap": 0.1}, "(0/−1)": {"VASP_eV": 2.28, "dft_eV": 2.28, "difference_as_percent_of_the_gap": 0.0}}, "formation_energy_from_the_elements_in_mid_gap": {"VASP_eV": 3.18, "dft_eV": 3.18, "difference_as_percent": 0.0}, "search_by_charge": {"+2": "It found no state more than 0.05 eV lower.", "+1": "It found no state more than 0.05 eV lower.", "0": "It found no state more than 0.05 eV lower.", "−1": "It found no state more than 0.05 eV lower."}}, "g0w0": {"method": "Our DFT code ran G₀W₀ from r²SCAN, without spin–orbit coupling, on the host's own cell, with a k-mesh of 3×3×3, and on the defect's closed shells, with the supercell's 48 sites and one k-point. A closed shell's quasiparticle gives the level with the atoms held, and our own code corrects that for the cell's size, taking its charge as a point. VASP's energy of the relaxation that follows is added where an electron leaves, and subtracted where one arrives. A level that takes several electrons at once is the mean of its steps. These levels weren't converged in the cell's size or checked against measurements, and a d or f level can depend strongly on the functional from which G₀W₀ starts.", "host's_gap_eV": 3.29, "levels": {"(+2/+1)": {"r²SCAN+rVV10's_level_as_percent_of_HSE06's_gap": 10, "G₀W₀'s_level_above_its_valence_band_eV": 0.48, "as_percent_of_its_gap": 15, "steps": [{"from_charge": 1, "to_charge": 2, "G₀W₀'s_level_with_the_atoms_held_eV": 0.28, "r²SCAN+rVV10's_relaxation_energy_eV": 0.2, "change_in_a_larger_supercell_eV": 0.01}]}, "(+1/0)": {"r²SCAN+rVV10's_level_as_percent_of_HSE06's_gap": 63, "G₀W₀'s_level_above_its_valence_band_eV": 2.07, "as_percent_of_its_gap": 63, "steps": [{"from_charge": 1, "to_charge": 0, "G₀W₀'s_level_with_the_atoms_held_eV": 2.87, "r²SCAN+rVV10's_relaxation_energy_eV": 0.8}]}, "(0/−1)": {"r²SCAN+rVV10's_level_as_percent_of_HSE06's_gap": 83, "G₀W₀'s_level_above_its_valence_band_eV": 2.54, "as_percent_of_its_gap": 77, "steps": [{"from_charge": -1, "to_charge": 0, "G₀W₀'s_level_with_the_atoms_held_eV": 2.0, "r²SCAN+rVV10's_relaxation_energy_eV": 0.48, "change_in_a_larger_supercell_eV": 0.06}]}}}}, "HSE06": {"method": {"name": "HSE06 supercell at one k-point, with the atoms relaxed from where r²SCAN+rVV10 left them after a search in PBEsol, and corrected for its size, with r²SCAN+rVV10's changes of energy in a larger supercell of 96 atoms", "program": "Our DFT code, after the semilocal runs in VASP 6.6.1, with our own scripts for the search, the relaxations and the size correction", "known_error": "As it's run here, against 18 measured levels of s and p elements on a site (13 in Si or Ge), this method was 0.08 eV off on average, or 9% of the gap (36% at worst), and mostly too high, where guessing mid-gap is 32% off. That passed our mark. The tests of the method as it's run here weren't blind: the calculation, and our rules for which values count, were refined after results on those cases had been seen, though nothing was fitted to them."}, "values": {"host_band_gap_eV": 2.75, "stable_charges": [2, 1, 0, -1], "transition_levels": [{"charges": "+2/+1", "above_valence_band_eV": 0.29, "below_conduction_band_eV": 2.47}, {"charges": "+1/0", "above_valence_band_eV": 1.73, "below_conduction_band_eV": 1.02}, {"charges": "0/-1", "above_valence_band_eV": 2.19, "below_conduction_band_eV": 0.56}], "capture_of_a_carrier": {"charge_before": 0, "captures": "hole", "zero_phonon_line_eV": 1.73, "relaxation_energy_eV": 0.82, "mean_phonon_energy_meV": 12, "huang_rhys_factor": 67.7, "classical_barrier_to_nonradiative_capture_eV": 0.26, "emission_peak_if_radiative_eV": 0.92, "emission_width_at_300_K_eV": 0.49}}}, "DD-RSH-CAM": {"method": {"name": "DD-RSH-CAM supercell at one k-point, with the atoms relaxed from where r²SCAN+rVV10 left them after a search in PBEsol, and corrected for its size, with r²SCAN+rVV10's changes of energy in a larger supercell of 96 atoms", "program": "Our DFT code, after the semilocal runs in VASP 6.6.1, with our own scripts for the search, the relaxations and the size correction", "known_error": "As it's run here, against 16 measured levels of s and p elements on a site (13 in Si or Ge), this method was 0.10 eV off on average, or 10% of the gap (42% at worst), and mostly too high, where guessing mid-gap is 31% off. That passed our mark. It gave no value for 2 more. The tests of the method as it's run here weren't blind: the calculation, and our rules for which values count, were refined after results on those cases had been seen, though nothing was fitted to them."}, "values": {"host_band_gap_eV": 3.36, "stable_charges": [3, 2, 1, 0, -1, -2], "transition_levels": [{"charges": "+3/+2", "above_valence_band_eV": 0.08, "below_conduction_band_eV": 3.27}, {"charges": "+2/+1", "above_valence_band_eV": 0.6, "below_conduction_band_eV": 2.75}, {"charges": "+1/0", "above_valence_band_eV": 2.02, "below_conduction_band_eV": 1.34}, {"charges": "0/-1", "above_valence_band_eV": 2.51, "below_conduction_band_eV": 0.84}, {"charges": "-1/-2", "above_valence_band_eV": 3.31, "below_conduction_band_eV": 0.05}], "capture_of_a_carrier": {"charge_before": 0, "captures": "hole", "zero_phonon_line_eV": 2.02, "relaxation_energy_eV": 0.84, "mean_phonon_energy_meV": 12, "huang_rhys_factor": 69.1, "classical_barrier_to_nonradiative_capture_eV": 0.41, "emission_peak_if_radiative_eV": 1.17, "emission_width_at_300_K_eV": 0.5}}}}, "agreement": "The functionals r²SCAN+rVV10, HSE06 and DD-RSH-CAM agree that this defect can turn positive (a donor level) or negative (an acceptor level), but not on its charges: in r²SCAN+rVV10 and HSE06 it is stable at a charge of +2, +1, 0 and −1; in DD-RSH-CAM at +3, +2, +1, 0, −1 and −2. A level counts here however deep it is, and needn't dope the crystal. Of the levels that can be compared, (0/−1) differs most: r²SCAN+rVV10, HSE06 and DD-RSH-CAM put it 83%, 80% and 75% of the way up their gaps, and differ by 8% of the gap. These results aren't independent: the hybrids start from r²SCAN+rVV10's structures and spins, or from each other's, and try no other charge, and r²SCAN+rVV10 takes HSE06's band edges.", "formation_energy_from_the_elements_in_mid_gap": {"about": "The guest comes from its element at 0 K, and any atom that it replaces returns to its own, so no compound limits their chemical potentials. The Fermi level is in the middle of HSE06's gap, and each method has its own lowest charge there. The elements have r²SCAN's structures and magnetic orders in each method, but for weak moments and moves worth under 0.05 eV, and any change that r²SCAN found in a larger supercell is added in each. Unless it's noted otherwise, the r²SCAN and rev-vdW-DF2 values are VASP's, shifted by our DFT code's difference from it on single points in r²SCAN. The HSE06 value comes from the same code and supercells as its levels, with no dispersion forces. The rev-vdW-DF2 value comes from single points in VASP on r²SCAN's structures and spins, at each charge within 0.5 eV of the lowest in r²SCAN. HSE06's and rev-vdW-DF2's formation energies haven't been checked against measurements.", "r²SCAN+rVV10": {"program": "VASP, shifted towards our DFT code", "charge": 1, "energy_eV": 3.18}, "HSE06": {"program": "our DFT code", "charge": 1, "energy_eV": 3.2, "by_charge_with_fermi_level_at_valence_band_top_eV": {"+2": 1.54, "+1": 1.83, "0": 3.56, "−1": 5.75}}, "rev-vdW-DF2": {"program": "VASP, shifted towards our DFT code", "charge": 1, "energy_eV": 2.84}, "agreement": {"on_the_sign": "they agree", "spread_eV": 0.36, "spread_as_percent_of_the_mean_size": 12}}, "explaining_quantities": {"about": "These are for the first supercell, and the charges that came out stable, except those whose energy is only an estimate. Each functional relaxes from the last one's structure, and stops once it's predicted to gain under 8 meV more (16 in r²SCAN, after its first step), so distances may be a few hundredths of an Å off its own minimum, or still the last one's. One k-point can split bonds that should be equal, by as much as 6% for a soft centre in a narrow gap, and so a splitting of that size doesn't show a real distortion. A guest's move off its site may be false too. Orbitals are Kohn–Sham ones at the supercell's one k-point, which misses the band edges, and count from that functional's own valence-band top with no correction for the cell's charge, so they aren't transition levels. The nearest atoms needn't all be bonded.", "host_band_edges_on_r²SCAN+rVV10's_structure_with_the_mean_potentials_aligned": {"r²SCAN+rVV10": {"valence_band_top_eV": 0.0, "conduction_band_bottom_eV": 2.4}, "HSE06": {"valence_band_top_eV": -0.29, "conduction_band_bottom_eV": 2.46}}, "host_static_permittivity_in_r²SCAN_principal_values": [7.9, 7.9, 7.9], "r²SCAN+rVV10": {"moments_and_shares": "within VASP's atomic spheres", "nearest_atoms_of_the_replaced_atom_Å": {"Te": [2.79, 2.78, 2.79, 2.79]}, "by_charge": {"+2": {"no_atom_moved_in_this_functional": true, "nearest_atoms_Å": {"Te": [2.89, 2.89, 2.89, 2.89]}, "guest_off_its_site_Å": 0.03, "largest_move_of_a_host_atom_Å": 0.16, "the_cell's_moment_μB": 1, "moment_on_the_guest_μB": 0.06, "highest_filled_orbital": {"eV": 0.12, "percent_on_the_guest": 18}, "lowest_empty_orbital": {"eV": 0.52, "percent_on_the_guest": 19}}, "+1": {"no_atom_moved_in_this_functional": true, "nearest_atoms_Å": {"Te": [2.95, 2.97, 2.97, 2.97]}, "guest_off_its_site_Å": 0.01, "largest_move_of_a_host_atom_Å": 0.2, "the_cell's_moment_μB": 0, "highest_filled_orbital": {"eV": 0.43, "percent_on_the_guest": 17}, "lowest_empty_orbital": {"eV": 2.23, "percent_on_the_guest": 43}}, "0": {"nearest_atoms_Å": {"Te": [2.98, 2.98, 3.0, 3.46]}, "guest_off_its_site_Å": 0.88, "largest_move_of_a_host_atom_Å": 0.39, "the_cell's_moment_μB": 1, "moment_on_the_guest_μB": 0.3, "highest_filled_orbital": {"eV": 1.04, "percent_on_the_guest": 48}, "lowest_empty_orbital": {"eV": 2.01, "percent_on_the_guest": 56}}, "-1": {"nearest_atoms_Å": {"Te": [3.0, 3.01, 3.02], "Mg": [3.07]}, "guest_off_its_site_Å": 1.11, "largest_move_of_a_host_atom_Å": 0.62, "the_cell's_moment_μB": 0, "highest_filled_orbital": {"eV": 1.52, "percent_on_the_guest": 50}, "lowest_empty_orbital": {"eV": 2.72, "percent_on_the_guest": 37}}}}, "HSE06": {"moments_and_shares": "Hirshfeld's and Voronoi's, in our DFT code", "nearest_atoms_of_the_replaced_atom_Å": {"Te": [2.79, 2.78, 2.79, 2.79]}, "by_charge": {"+2": {"nearest_atoms_Å": {"Te": [2.86, 2.86, 2.87, 2.88]}, "guest_off_its_site_Å": 0.01, "largest_move_of_a_host_atom_Å": 0.17, "the_cell's_moment_μB": 1, "moment_on_the_guest_μB": 0.06, "highest_filled_orbital": {"eV": 0.31, "percent_on_the_guest": 12}, "lowest_empty_orbital": {"eV": 0.99, "percent_on_the_guest": 13}}, "+1": {"no_atom_moved_in_this_functional": true, "nearest_atoms_Å": {"Te": [2.95, 2.97, 2.97, 2.97]}, "guest_off_its_site_Å": 0.01, "largest_move_of_a_host_atom_Å": 0.2, "the_cell's_moment_μB": 0, "highest_filled_orbital": {"eV": 0.53, "percent_on_the_guest": 11}, "lowest_empty_orbital": {"eV": 2.65, "percent_on_the_guest": 39}}, "0": {"nearest_atoms_Å": {"Te": [2.93, 2.94, 2.95, 3.41]}, "guest_off_its_site_Å": 0.84, "largest_move_of_a_host_atom_Å": 0.35, "the_cell's_moment_μB": 1, "moment_on_the_guest_μB": 0.58, "highest_filled_orbital": {"eV": 1.12, "percent_on_the_guest": 44}, "lowest_empty_orbital": {"eV": 2.42, "percent_on_the_guest": 51}}, "-1": {"nearest_atoms_Å": {"Te": [2.98, 2.98, 3.0], "Mg": [3.11]}, "guest_off_its_site_Å": 1.08, "largest_move_of_a_host_atom_Å": 0.6, "the_cell's_moment_μB": 0, "highest_filled_orbital": {"eV": 1.52, "percent_on_the_guest": 44}, "lowest_empty_orbital": {"eV": 3.21, "percent_on_the_guest": 33}}}}, "DD-RSH-CAM": {"moments_and_shares": "Hirshfeld's and Voronoi's, in our DFT code", "nearest_atoms_of_the_replaced_atom_Å": {"Te": [2.78, 2.78, 2.78, 2.78]}, "by_charge": {"+3": {"nearest_atoms_Å": {"Te": [2.76, 2.76, 2.76, 2.77]}, "guest_off_its_site_Å": 0.01, "largest_move_of_a_host_atom_Å": 0.23, "the_cell's_moment_μB": 0, "highest_filled_orbital": {"eV": -0.45, "percent_on_the_guest": 0}, "lowest_empty_orbital": {"eV": 1.4, "percent_on_the_guest": 15}}, "+2": {"nearest_atoms_Å": {"Te": [2.85, 2.85, 2.86, 2.87]}, "guest_off_its_site_Å": 0.01, "largest_move_of_a_host_atom_Å": 0.17, "the_cell's_moment_μB": 1, "moment_on_the_guest_μB": 0.06, "highest_filled_orbital": {"eV": 0.39, "percent_on_the_guest": 13}, "lowest_empty_orbital": {"eV": 1.56, "percent_on_the_guest": 13}}, "+1": {"no_atom_moved_in_this_functional": true, "nearest_atoms_Å": {"Te": [2.95, 2.97, 2.97, 2.97]}, "guest_off_its_site_Å": 0.01, "largest_move_of_a_host_atom_Å": 0.2, "the_cell's_moment_μB": 0, "highest_filled_orbital": {"eV": 0.61, "percent_on_the_guest": 12}, "lowest_empty_orbital": {"eV": 3.19, "percent_on_the_guest": 40}}, "0": {"nearest_atoms_Å": {"Te": [2.93, 2.94, 2.95, 3.42]}, "guest_off_its_site_Å": 0.84, "largest_move_of_a_host_atom_Å": 0.34, "the_cell's_moment_μB": 1, "moment_on_the_guest_μB": 0.59, "highest_filled_orbital": {"eV": 1.15, "percent_on_the_guest": 44}, "lowest_empty_orbital": {"eV": 2.96, "percent_on_the_guest": 50}}, "-1": {"nearest_atoms_Å": {"Te": [2.97, 2.98, 3.0], "Mg": [3.12]}, "guest_off_its_site_Å": 1.08, "largest_move_of_a_host_atom_Å": 0.6, "the_cell's_moment_μB": 0, "highest_filled_orbital": {"eV": 1.59, "percent_on_the_guest": 44}, "lowest_empty_orbital": {"eV": 3.78, "percent_on_the_guest": 34}}, "-2": {"nearest_atoms_Å": {"Cd": [2.84], "Te": [2.98, 3.11], "Mg": [3.11]}, "guest_off_its_site_Å": 1.54, "largest_move_of_a_host_atom_Å": 1.32, "the_cell's_moment_μB": 1, "moment_on_the_guest_μB": 0.62, "highest_filled_orbital": {"eV": 1.36, "percent_on_the_guest": 34}, "lowest_empty_orbital": {"eV": 3.2, "percent_on_the_guest": 50}}}}}, "structure": {"host": {"relaxed_in": "r²SCAN+rVV10", "relaxed_by": "our DFT code", "cell": {"a": 6.458}, "sites": [["Mg", "3c", 0, 0.5, 0.5], ["Cd", "1a", 0, 0, 0], ["Te", "4e", 0.2529, 0.2529, 0.2529]], "starting_structure": "an ordered model of a disordered alloy, made by putting other elements into a structure from the Materials Project or the Crystallography Open Database and relaxing it with the learned potential PET-OMat"}, "defect_in_r²SCAN+rVV10": {"supercell_vectors_Å": [[6.458, -6.458, 6.458], [6.458, -6.458, -6.458], [6.458, 12.917, 0.0]], "the_16_nearest_atoms_from_the_guest_by_charge_Å": {"+2": [["Te", -1.65, -1.67, 1.68], ["Te", 1.69, 1.64, 1.67], ["Te", 1.68, -1.68, -1.64], ["Te", -1.67, 1.68, -1.66], ["Mg", -3.26, -0.11, -3.23], ["Mg", 3.29, 0.08, -3.23], ["Mg", -3.28, 3.27, 0.09], ["Mg", -3.27, -3.3, -0.06], ["Mg", -3.28, 0.04, 3.29], ["Mg", 3.31, 3.26, -0.06], ["Cd", 0.14, 3.29, -3.28], ["Mg", 3.29, -3.29, 0.1], ["Cd", -0.1, -3.32, -3.27], ["Cd", -0.06, 3.29, 3.3], ["Mg", 3.31, -0.08, 3.29], ["Cd", 0.09, -3.34, 3.31]], "+1": [["Te", 1.72, 1.7, 1.69], ["Te", -1.71, 1.73, -1.71], ["Te", -1.72, -1.7, 1.72], ["Te", 1.74, -1.69, -1.72], ["Mg", -3.26, -0.04, -3.26], ["Mg", 3.28, -3.25, 0.04], ["Mg", -3.27, -3.26, -0.03], ["Mg", -3.26, 3.28, 0.04], ["Mg", 3.28, 0.07, -3.27], ["Mg", 3.28, -0.02, 3.28], ["Mg", -3.28, 0.04, 3.29], ["Mg", 3.28, 3.29, -0.05], ["Cd", -0.04, -3.29, -3.3], ["Cd", 0.05, -3.31, 3.29], ["Cd", 0.07, 3.31, -3.3], ["Cd", -0.04, 3.32, 3.3]], "0": [["Te", -1.24, 2.36, -1.31], ["Te", 2.38, -1.25, -1.28], ["Te", -1.26, -1.29, 2.39], ["Te", 2.03, 1.97, 1.98], ["Mg", -2.71, 0.49, -2.75], ["Mg", -2.71, -2.75, 0.53], ["Cd", 0.57, -2.81, -2.8], ["Te", -4.27, -1.12, -1.1], ["Te", -1.08, -4.34, -1.09], ["Te", -1.08, -1.11, -4.35], ["Mg", -2.71, 3.8, 0.56], ["Mg", 3.81, -2.76, 0.57], ["Mg", -2.74, 0.55, 3.85], ["Mg", 3.85, 0.58, -2.77], ["Cd", 0.62, -2.82, 3.86], ["Cd", 0.64, 3.88, -2.82]], "-1": [["Te", 1.05, -2.46, -1.36], ["Te", -2.48, 1.07, -1.33], ["Te", 1.09, 1.17, 2.57], ["Mg", 2.13, 2.2, 0.2], ["Te", -2.35, -2.22, 2.01], ["Mg", 2.51, -0.63, -2.79], ["Cd", -0.79, 2.67, -2.91], ["Te", 4.16, 0.93, -1.21], ["Te", 0.86, 4.22, -1.22], ["Te", 0.87, 0.94, -4.43], ["Mg", 2.41, -3.97, 0.53], ["Mg", 2.51, -0.76, 3.88], ["Mg", -3.98, 2.52, 0.51], ["Cd", -0.91, 2.63, 3.88], ["Te", 3.98, -2.17, 1.97], ["Mg", -4.03, -0.72, -2.79]]}}}, "notes": {"on all the methods": ["Charges from +3 to −3 were calculated, in a supercell of 48 atoms whose images lie 11.2 Å apart. There, at one mean-value k-point, away from Γ, VASP relaxed 99 defect structures with PBEsol, and then, with r²SCAN+rVV10, the best at each charge that the defect held. A relaxation stops, often at its first step in the second functional, once it is predicted to gain under 4 meV more in the first or 8 meV in the second (16 after its first step), and that gain is counted. One that runs out of steps may have up to 50 meV left. The size correction (after Kumagai and Oba) uses a static permittivity of 7.9. Of the structures in PBEsol, 60 began from random distortions, at charges of +3, +2, +1, 0, −1, −2 and −3. Where PBEsol left other forms near the best there, the lowest few were relaxed in r²SCAN+rVV10 too. Last, ten in PBEsol began from the best structure of a nearby charge. That stage found no clearly lower state that is counted. Since the first supercell's size can decide between close structures, four more of them, at charges of 0, −1 and −2, were relaxed in r²SCAN+rVV10 in a larger one too. No clearly lower state came of that.", "Only the nearest neighbours are listed, so longer bonds may be left out.", "Every value leaves out spin–orbit coupling, which in r²SCAN+rVV10 narrows the host's gap by 0.26 eV (11%).", "The host was relaxed with its symmetry kept. On a coarser k-mesh that both codes took, VASP's gap with the supercell's PAW files differs from our DFT code's in HSE06 by −0.081 eV (−3.0%), and in DD-RSH-CAM by −0.085 eV (−2.5%). The conduction-band bottom is set by our DFT code's gap, so depths below it from VASP's cells would change by as much against VASP's own.", "DD-RSH-CAM's share of exact exchange comes from the electronic permittivity in r²SCAN, and wasn't made self-consistent. Fitted to the screening in the random-phase approximation on r²SCAN's bands, its inverse range is 1.11 Å⁻¹.", "The search can still miss a lower structure. In 91 settled defects of a random sample, twelve further random starting structures at each charge that they held lowered the least energy at some Fermi level by over 0.1 eV in 11, in r²SCAN's first supercell. The median of those falls was 0.4 eV (17% of the gap), and the largest 1.9 eV. Counting unstable charges too, 27 of 424 states fell by over 0.1 eV. This record's values include no such further random structures.", "To scale any error here, 0.1 eV is 3.6% of this crystal's gap in HSE06. The tests and other runs of ours that the methods' notes cite mostly used earlier builds of the programs."], "on r²SCAN+rVV10": ["Aligned by the mean electrostatic potential, HSE06's valence-band top lies 0.29 eV below r²SCAN+rVV10's, and its conduction-band bottom 0.06 eV above r²SCAN+rVV10's, whose gap is 2.40 eV with the supercell's settings. Unless it is said below, a deep level stays put while those edges move, so its depth changes by that edge's shift.", "With r²SCAN+rVV10, VASP also relaxed the states that are stable or nearly so in a larger supercell, of 96 atoms whose images lie 15.8 Å apart, and corrected them likewise. That changed their energies by −0.04 eV at +2, −0.04 eV at +1, −0.04 eV at 0, +0.02 eV at −1 and +0.19 eV at −2. The results include those changes, while the structures and the relaxation that follows a capture are the first cell's. Any other charge takes the change of the nearest one that was repeated. Counting from the valence-band top, the first cell alone gave (+2/+1) at 0.28 eV; (+1/0) at 1.72 eV; (0/−1) at 2.22 eV; (−1/−2) at 2.73 eV.", "At a charge of +2, with one unpaired electron and 85% of the atoms' spin on four Te and one Sb, it has 4 Te at 2.89 Å, where Mg had 4 Te at 2.79 Å. At a charge of +1, it has 4 Te at 2.97 Å, where Mg had 4 Te at 2.79 Å. At a charge of 0, with one unpaired electron and 67% of the atoms' spin on one Sb, it has 4 Te at 2.98 to 3.46 Å, where Mg had 4 Te at 2.79 Å, and lies 0.9 Å off the site. At a charge of −1, it has 3 Te at 3.01 Å and 1 Mg at 3.07 Å, where Mg had 4 Te at 2.79 Å (of which 1 Te is now 3.80 Å away), and lies 1.1 Å off the site.", "At a charge of −3 it or the atoms near it can rearrange, but the best such structure that was found misses being stable by 0.47 eV where it comes nearest: it has 1 Cd at 2.75 Å, 1 Mg at 2.80 Å and 2 Te at 2.91 to 3.27 Å, where Mg had 4 Te at 2.79 Å (of which 2 Te are now 3.74 to 3.90 Å away), and lies 1.7 Å off the site, and one Te atom has moved 1.6 Å away from the defect's site.", "These energies put the crystal 1 meV per atom above its competing phases of other formulas, which is within the functional's error, so it is taken as level with them, which narrows the chemical potentials' range or fixes them.", "At a charge of 0 the defect can capture a hole from the valence-band top, which frees 1.72 eV. The atoms then move, by 11.6 amu^½ Å in mass-weighted distance, and give 0.79 eV to phonons, so the emission peaks at 0.93 eV. Of that relaxation, 0.06 eV is the correction for the cell's size, mostly for the ions' polarisation beyond it. The motion and its forces are only those within the cell. By the forces that set off that motion, the phonons' mean energy is 11 meV, and so the Huang–Rhys factor is 72. That makes the band 0.22 eV wide at half its height in the cold, and 0.48 eV at 300 K. The two states' parabolas cross 0.27 eV up, which is the classical barrier to capture without light. Any error in HSE06's gap passes into these energies. Stiff modes rule the phonons' mean energy, so the Huang–Rhys factor is a lower bound. In our tests of an earlier version of this method in GaN, emission peaks were 0.15 to 0.9 eV too low, or 4 to 26% of its gap.", "That near the valence-band top, and at so high a charge, (+2/+1) may not lie in the gap at all, given the error of the correction for the cell's size.", "With the Fermi level less than 0.16 eV above the valence-band top its energy is below zero, so it would form until it had pushed the Fermi level back.", "At a charge of +3, where it isn't stable, the last carriers may be the band's own, which only so small a cell holds near the defect. The size correction reaches 2.1 eV in the first supercell, so the energy at a charge of +3 is less sure. The level (+2/+1) lies inside r²SCAN's own valence band, and would leave the gap if it moved with that edge to HSE06's. HSE06 often makes so wide a gap too narrow, by a few tenths of an eV or, in the widest, by over 2 eV, so levels may lie further from one edge or both than is given, and one just inside the true gap may be missed. The edges' error also passes into the formation energies of charged states, and of those with a shallow or localised carrier.", "The chemical potentials rest on energies at 0 K in r²SCAN+rVV10, by our DFT code, of the elements, the host and any competing phases, each relaxed within its symmetry and searched for lower magnetic states in small cells. Those phases were picked from lists of known and predicted crystals by earlier calculations and learned potentials' estimates, so one may have been missed. Unmeasured cells that seem to be only the host with a little of the guest weren't counted."], "on HSE06": ["Our DFT code then relaxed the perfect cell and eight of the defect's structures in HSE06, on the same lattice but without dispersion forces. The perfect cell's atoms hardly moved. The valence-band top and the gap of 2.75 eV are HSE06's by our DFT code for the crystal's own cell, whose atoms were relaxed likewise, but on a k-mesh and with its symmetry kept. That hardly changed the gap.", "At each structure's end our DFT code searched for a lower electronic state, with the net spin free. The atoms were held in that search, so it can miss a state that is lower only once they have moved. For the states that count it found none more than 0.03 eV lower.", "With r²SCAN+rVV10, VASP also relaxed the states that are stable or nearly so in a larger supercell, of 96 atoms whose images lie 15.8 Å apart, and corrected them likewise. That changed their energies by −0.04 eV at +2, −0.04 eV at +1, −0.04 eV at 0, +0.02 eV at −1 and +0.19 eV at −2. HSE06 wasn't run in that cell, and its energies at those charges are given the same changes. Any other charge takes the change of the nearest one that was repeated.", "As the Fermi level rises through the gap, the defect's charge goes from +2 to +1, then 0, then −1. (+2/+1) lies 0.29 eV above the valence-band top and 2.47 eV below the conduction-band bottom. (+1/0) lies 1.73 eV above the valence-band top and 1.02 eV below the conduction-band bottom. (0/−1) lies 2.19 eV above the valence-band top and 0.56 eV below the conduction-band bottom.", "Counting from the valence-band top, the study from r²SCAN+rVV10's energies, in the same gap, has (+2/+1) at 0.29 eV; (+1/0) at 1.72 eV; (0/−1) at 2.28 eV.", "At a charge of +2, with one unpaired electron and 74% of the atoms' spin on four Te, it has 4 Te at 2.87 Å, where Mg had 4 Te at 2.79 Å. At a charge of +1, it has 4 Te at 2.97 Å, where Mg had 4 Te at 2.79 Å. At a charge of 0, with one unpaired electron and 58% of the atoms' spin on one Sb, it has 4 Te at 2.93 to 3.41 Å, where Mg had 4 Te at 2.79 Å, and lies 0.8 Å off the site. At a charge of −1, it has 3 Te at 2.99 Å and 1 Mg at 3.11 Å, where Mg had 4 Te at 2.79 Å (of which 1 Te is now 3.78 Å away), and lies 1.1 Å off the site.", "At a charge of −3 it can rearrange, but the best such structure that was found misses being stable by 0.50 eV where it comes nearest: it has 1 Cd at 2.75 Å, 1 Mg at 2.80 Å and 2 Te at 2.91 to 3.30 Å, where Mg had 4 Te at 2.79 Å (of which 2 Te are now 3.74 to 3.88 Å away), and lies 1.7 Å off the site, and one Te atom has moved 1.6 Å away from the defect's site.", "The defect's own relaxation in HSE06 gained 0.02 eV at +3, 0.01 eV at +2, 0.00 eV at +1, 0.01 eV at 0, 0.01 eV at −1, 0.01 eV at −2 and 0.01 eV at −3.", "At a charge of 0 the defect can capture a hole from the valence-band top, which frees 1.73 eV. The atoms then move, by 10.9 amu^½ Å in mass-weighted distance, and give 0.82 eV to phonons, so the emission peaks at 0.92 eV. Of that relaxation, 0.07 eV is the correction for the cell's size, mostly for the ions' polarisation beyond it. The motion and its forces are only those within the cell. By the forces that set off that motion, the phonons' mean energy is 12 meV, and so the Huang–Rhys factor is 68. That makes the band 0.23 eV wide at half its height in the cold, and 0.49 eV at 300 K. The two states' parabolas cross 0.26 eV up, which is the classical barrier to capture without light. Any error in HSE06's gap passes into these energies. Stiff modes rule the phonons' mean energy, so the Huang–Rhys factor is a lower bound. This hybrid's light, as it's calculated here, wasn't checked against measurement.", "That near the valence-band top, and at so high a charge, (+2/+1) may not lie in the gap at all, given the error of the correction for the cell's size.", "HSE06 often makes so wide a gap too narrow, by a few tenths of an eV or, in the widest, by over 2 eV, so levels may lie further from one edge or both than is given, and one just inside the true gap may be missed."], "on DD-RSH-CAM": ["Our DFT code then relaxed the perfect cell and eight of the defect's structures in DD-RSH-CAM, on the same lattice but without dispersion forces. The perfect cell's atoms moved by up to 0.01 Å, which gained 0.00 eV, and the defect's structures were given the same moves beforehand. The valence-band top and the gap of 3.36 eV are DD-RSH-CAM's by our DFT code for the crystal's own cell, whose atoms were relaxed likewise, but on a k-mesh and with its symmetry kept. That narrowed the gap by 0.01 eV. DD-RSH-CAM's share of exact exchange falls from 100% at short range to 18% at long range, which is the inverse of the crystal's electronic permittivity, and is half way between at 0.4 Å.", "At each structure's end our DFT code searched for a lower electronic state, with the net spin free. The atoms were held in that search, so it can miss a state that is lower only once they have moved. For the states that count it found none more than 0.03 eV lower.", "With r²SCAN+rVV10, VASP also relaxed the states that are stable or nearly so in a larger supercell, of 96 atoms whose images lie 15.8 Å apart, and corrected them likewise. That changed their energies by −0.04 eV at +2, −0.04 eV at +1, −0.04 eV at 0, +0.02 eV at −1 and +0.19 eV at −2. DD-RSH-CAM wasn't run in that cell, and its energies at those charges are given the same changes. Any other charge takes the change of the nearest one that was repeated.", "As the Fermi level rises through the gap, the defect's charge goes from +3 to +2, then +1, then 0, then −1, then −2. (+3/+2) lies 0.08 eV above the valence-band top and 3.27 eV below the conduction-band bottom. (+2/+1) lies 0.60 eV above the valence-band top and 2.75 eV below the conduction-band bottom. (+1/0) lies 2.02 eV above the valence-band top and 1.34 eV below the conduction-band bottom. (0/−1) lies 2.51 eV above the valence-band top and 0.84 eV below the conduction-band bottom. (−1/−2) lies 3.31 eV above the valence-band top and 0.05 eV below the conduction-band bottom.", "Counting from the valence-band top, the study from r²SCAN+rVV10's energies, in HSE06's gap of 2.8 eV, has (+2/+1) at 0.29 eV; (+1/0) at 1.72 eV; (0/−1) at 2.28 eV. That puts (+2/+1) 2.47 eV, (+1/0) 1.03 eV and (0/−1) 0.47 eV below HSE06's conduction-band bottom.", "At a charge of +3, it has 4 Te at 2.76 Å, where Mg had 4 Te at 2.78 Å. At a charge of +2, with one unpaired electron and 75% of the atoms' spin on four Te, it has 4 Te at 2.86 Å, where Mg had 4 Te at 2.78 Å. At a charge of +1, it has 4 Te at 2.96 Å, where Mg had 4 Te at 2.78 Å. At a charge of 0, with one unpaired electron and 59% of the atoms' spin on one Sb, it has 4 Te at 2.93 to 3.42 Å, where Mg had 4 Te at 2.78 Å, and lies 0.8 Å off the site. At a charge of −1, it has 3 Te at 2.97 to 3.00 Å and 1 Mg at 3.12 Å, where Mg had 4 Te at 2.78 Å (of which 1 Te is now 3.79 Å away), and lies 1.1 Å off the site.", "At a charge of −3 it can rearrange, but the best such structure that was found misses being stable by 0.01 eV where it comes nearest: it has 1 Cd at 2.76 Å, 1 Mg at 2.80 Å and 2 Te at 2.90 to 3.31 Å, where Mg had 4 Te at 2.78 Å (of which 2 Te are now 3.76 to 3.90 Å away), and lies 1.7 Å off the site, and one Te atom has moved 1.6 Å away from the defect's site.", "The defect's own relaxation in DD-RSH-CAM gained 0.03 eV at +3, 0.01 eV at +2, 0.00 eV at +1, 0.01 eV at 0, 0.01 eV at −1, 0.01 eV at −2 and 0.02 eV at −3.", "At a charge of 0 the defect can capture a hole from the valence-band top, which frees 2.02 eV. The atoms then move, by 10.9 amu^½ Å in mass-weighted distance, and give 0.84 eV to phonons, so the emission peaks at 1.17 eV. Of that relaxation, 0.07 eV is the correction for the cell's size, mostly for the ions' polarisation beyond it. The motion and its forces are only those within the cell. By the forces that set off that motion, the phonons' mean energy is 12 meV, and so the Huang–Rhys factor is 69. That makes the band 0.24 eV wide at half its height in the cold, and 0.50 eV at 300 K. The two states' parabolas cross 0.41 eV up, which is the classical barrier to capture without light. Any error in DD-RSH-CAM's gap passes into these energies. Stiff modes rule the phonons' mean energy, so the Huang–Rhys factor is a lower bound. This hybrid's light, as it's calculated here, wasn't checked against measurement.", "That near the valence-band top, and at so high a charge, (+3/+2) may not lie in the gap at all, given the error of the correction for the cell's size. That near the conduction-band bottom, and at so high a charge, (−1/−2) may not lie in the gap at all, given the error of the correction for the cell's size."]}, "run_times": ["HSE06 single point, with a search for lower states, in our DFT code, 2 runs (48 atoms): 160 to 177 s each on 8 vCPUs (AMD EPYC, Intel Xeon).", "HSE06 relaxation, with a search for lower states, in our DFT code, 9 runs (48 atoms): 78 to 1,355 s each on 8 vCPUs (AMD EPYC, Intel Xeon).", "HSE06 band edges of the host in our DFT code (8 atoms): 6 s on 16 vCPUs (AMD EPYC).", "HSE06 relaxation of the host's own cell in our DFT code (8 atoms): 12 s on 8 vCPUs (Intel Xeon).", "HSE06 band edges of the host in our DFT code (8 atoms): 13 s on 8 vCPUs (Intel Xeon).", "DD-RSH-CAM single point, with a search for lower states, in our DFT code, 2 runs (48 atoms): 110 to 216 s each on 8 vCPUs (AMD EPYC).", "DD-RSH-CAM relaxation, with a search for lower states, in our DFT code, 9 runs (48 atoms): 153 to 1,167 s each on 8 vCPUs (AMD EPYC, Intel Xeon).", "DD-RSH-CAM band edges of the host in our DFT code (8 atoms): 9 s on 16 vCPUs (AMD EPYC).", "DD-RSH-CAM relaxation of the host's own cell in our DFT code (8 atoms): 51 s on 8 vCPUs (Intel Xeon).", "DD-RSH-CAM band edges of the host in our DFT code (8 atoms): 52 s on 8 vCPUs (Intel Xeon).", "HSE06 single point of a reference in our DFT code, 2 runs (2 atoms): 17 to 18 s each on 8 vCPUs (AMD EPYC).", "r²SCAN+rVV10 single point, with a search for lower states, in our DFT code, 5 runs (48 atoms): 72 to 113 s each on 8 vCPUs (AMD EPYC, Intel Xeon).", "r²SCAN+rVV10 single point of a reference in our DFT code, 2 runs (2 atoms): 4 to 18 s each on 8 vCPUs (AMD EPYC, Intel Xeon).", "G₀W₀ of the host in our DFT code (8 atoms): 9 s on 16 vCPUs (AMD EPYC).", "G₀W₀ of a doped supercell in our DFT code, 2 runs (48 atoms): 100 to 287 s each on 16 vCPUs (Intel Xeon)."]}